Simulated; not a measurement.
{"formula": "HfBi2", "space_group": "Fmmm", "property": "relaxed structure and formation energy", "method": {"name": "r²SCAN+rVV10", "program": "dft", "known_error": "On layered crystals in our tests, it missed measured formation enthalpies by 0.08 eV per atom and volumes by 1.9% on average. Its competing phases and elements may have used any of our builds. Put on one zero, their energies agreed within 0.13 meV per atom in nine of ten, but about one magnetic run in fifty ended in another state."}, "notes": ["The values with spin–orbit coupling rest on a further run, with no atom moved. All the others leave it out.", "The hull is built from a list of measured and predicted phases of these elements, in the same method. Most of those were relaxed by a learned potential and then loosely by DFT, which in a few left the potential's cell as it was.", "In our tests the cohesive energies of 22 transition metals missed by 0.4 eV per atom on average, and a compound carries its elements' errors in proportion.", "Without spin–orbit coupling, which lowers free atoms of Tl, Pb, Bi and Po, the cohesive energy is too high.", "The states at the Fermi level are averaged over about 0.1 eV.", "The formation energy is relative to hcp Hf and rhombohedral Bi."], "caution": "Some of these results are doubtful; see the notes after them.", "structure": {"cell": {"a": 4.178, "b": 5.078, "c": 15.923}, "sites": [["Hf", "4a", 0, 0, 0], ["Bi", "8i", 0, 0, 0.361]], "relaxed_in": "r²SCAN+rVV10", "before_relaxation": {"source": "a calculated one from the Open Quantum Materials Database", "space_group": "C2/m", "cell": {"a": 5.132, "b": 4.235, "c": 7.97, "beta": 106.56}, "sites": [["Hf", "2a", 0, 0, 0], ["Bi", "4i", 0.3485, 0, 0.7122]]}}, "values": {"formation_energy_eV_per_atom": -0.159, "energy_above_hull_meV_per_atom": 53, "cohesive_energy_eV_per_atom": 4.09, "band_gap_eV": 0.0, "states_at_fermi_level_per_eV_per_atom": 0.5, "unenhanced_sommerfeld_coefficient_mJ_per_K2_per_mol_of_atoms": 1.18, "density_g_per_cm3": 11.73, "volume_Å3_per_atom": 28.15, "magnetic_order": "none", "formation_energy_with_spin_orbit_eV_per_atom": -0.149, "band_gap_with_spin_orbit_eV": 0.0, "states_at_fermi_level_with_spin_orbit_per_eV_per_atom": 0.48, "dimensions_of_bonding": 2, "is_polar": false, "nearest_neighbours_Å": {"Hf–Bi": 3.04}, "neighbours": {"Hf": "8 Bi (4 at 3.04 and 4 at 3.37 Å) and 4 Hf at 3.29 Å [cuboctahedron]", "Bi": "4 Hf (2 at 3.04 and 2 at 3.37 Å) and 4 Bi at 3.29 Å"}, "lowest_mixture_of_other_formulas": [{"formula": "Hf8Bi9", "space_group": "P4/nmm", "share_of_atoms": 0.708, "formation_energy_eV_per_atom": -0.273, "structure_is_by_analogy": true}, {"formula": "Bi", "share_of_atoms": 0.292}], "energy_above_that_mixture_meV_per_atom": 35}, "notes_on_the_results": {"notes": ["DFT reaches this structure both by itself and after a learned potential has taken the relaxation's first steps. No distortion of lower symmetry was looked for, except any that an order of spins or orbitals brings, so the crystal may be unstable against one.", "The crystal's relaxation began in space group C2/m with 3 atoms in the primitive cell, and ended within 0.03 Å of the higher symmetry of space group Fmmm.", "The strongest bonds, judged by their lengths, form layers, and the shortest contact between those is Bi–Bi at 4.11 Å.", "The crystal lies 53 meV per atom above another structure of this formula, one from Alexandria in space group I4/mcm. That structure has a formation energy of −0.211 eV per atom and 25.9 Å³ per atom, and is listed with 6 atoms in its primitive cell. On its own mesh of k-points, that structure's gap is zero in r²SCAN+rVV10.", "Another structure of this formula, one from the Materials Project in space group Pnnm, lies 40 meV per atom below the crystal.", "No lower state came from starting with parallel or opposed spins."]}, "run_times": {"relaxation_and_ground_state": ["The learned potential PET-MAD, first guess at the structure, which DFT may not use (3 atoms): 11 s on 4 vCPUs (AMD EPYC).", "r²SCAN+rVV10 single point, 9 runs (3 atoms): from 10 s (98 k-points, spin-polarised) to 30 s (484 k-points, spin-polarised, light settings) on 4 vCPUs (Intel Xeon), summing to 2.9 min.", "r²SCAN+rVV10 single point, 4 runs (6 atoms, spin-polarised, light settings): from 8 s (243 k-points) to 11 s (288 k-points) on 16 vCPUs (Intel Xeon), summing to 40 s.", "r²SCAN+rVV10 relaxation, 4 runs (3 atoms): from 9 s (484 k-points, 2 steps) to 40 s (2,376 k-points, 6 steps) on 16 vCPUs (Intel Xeon), summing to 85 s.", "r²SCAN+rVV10 relaxation, 2 runs (3 atoms, 192 k-points): 29 s (5 steps) and 33 s (7 steps) on 4 vCPUs (Intel Xeon).", "r²SCAN+rVV10 single point with band energies (3 atoms, 576 k-points, bands at 634 k-points): 8 s on 16 vCPUs (Intel Xeon).", "r²SCAN+rVV10 single point with density of states (3 atoms, 1,944 k-points): 12 s on 16 vCPUs (Intel Xeon).", "r²SCAN+rVV10+SOC single point with density of states (3 atoms, 1,944 k-points): 41 s on 16 vCPUs (Intel Xeon).", "Together these used 66 vCPU-minutes."]}}